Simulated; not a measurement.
{"formula": "Ca2Ag3InSn4", "space_group": "P-4m2", "property": "orbital make-up of the electronic states", "method": {"name": "r²SCAN, with Löwdin's projections of the states", "program": "our DFT code", "known_error": "In our tests on 61 crystals, our DFT code and VASP agreed within 0.05 eV on a centre and 1 point on a share nine times in ten, but another choice of orbitals often changes a share by 10 to 60% of itself, and typically moves a centre by 0.1 eV, or by 0.3 for an early metal's d and 0.7 for a metal's p."}, "notes": ["Our DFT code projects the states on free atoms' orbitals, made orthogonal by Löwdin's method, and our own script averages over energy, so counts and shares are approximate.", "A shell's centre is the mean energy of the middle 80% of its filled states, over all its element's atoms, and its marks are the means around their 10% and 90% points. Its count includes its share of the bonds, so a formally empty shell has one too.", "Energies are from the Fermi level, and states are counted down to −12 eV, or −17 for In 5s, In 5p, Sn 5s and Sn 5p. A shell may have gaps between its marks, so its centre is a mean and needn't be a level. Weight in a distant band can pull a mark far out, and the centre too.", "Densities of states are of both spins, and are converged to about 5%, except beside narrow peaks and in dips. Those at the Fermi level are averaged over about 0.1 eV, so beside a steep edge they take in its tail.", "The rest of the states lies in shells that aren't named, such as most elements' outer s, or in no orbital, as between the atoms. Most metals' empty p shells aren't projected on, so their neighbours' counts and shares take in part of that weight.", "The empty d shell of Ca is projected on for the shares, and not for the counts.", "The d shell of Ca is wide enough to take in part of the neighbours' states, so its weight at the Fermi level can be too high.", "These states are calculated without spin–orbit coupling, which would split In 5p and Sn 5p.", "The remaining notes are on the crystal's structure and ground state.", "r²SCAN puts grey tin, the reference for Sn, about 0.1 eV per atom too far below white tin, the metal (against the real difference in Mehl et al., arXiv:2010.07168). So a metal's formation energy can be about 0.1 eV too high for each Sn atom, as our fit to measured intermetallics also finds, with a wide scatter. That changes its energy above the hull only where elemental Sn is a competing phase."], "values": {"filled_shells": {"Ag 4d": {"electrons_per_atom": 9.8, "centre_eV": -5.39, "lower_mark_eV": -6.1, "upper_mark_eV": -4.3}, "In 5s": {"electrons_per_atom": 1.1, "centre_eV": -6.47, "lower_mark_eV": -9.6, "upper_mark_eV": -2.7}, "In 5p": {"electrons_per_atom": 2.2, "centre_eV": -3.98, "lower_mark_eV": -8.5, "upper_mark_eV": -1.2}, "Sn 5s": {"electrons_per_atom": 1.5, "centre_eV": -7.53, "lower_mark_eV": -9.8, "upper_mark_eV": -2.6}, "Sn 5p": {"electrons_per_atom": 3.3, "centre_eV": -2.85, "lower_mark_eV": -6.5, "upper_mark_eV": -0.7}}, "states_at_the_fermi_level_per_eV_per_atom": 0.21, "mean_states_per_eV_per_atom_in_ranges_from_the_fermi_level": {"−1.5 to 0 eV": 0.38, "−0.3 to 0 eV": 0.24, "0 to 0.3 eV": 0.23, "0 to 1.5 eV": 0.34}, "shares_at_the_fermi_level_percent": {"Sn 5p": 58, "Ca 3d": 16, "Sn 5s": 8, "Ag 4d": 7, "In 5p": 2, "the rest": 9}, "states_at_the_fermi_level_per_eV_per_atom_of_its_element": {"Ca 3d": 0.17, "Ag 4d": 0.046, "In 5s": 0.01, "In 5p": 0.05, "Sn 5s": 0.044, "Sn 5p": 0.31}}, "structure": {"cell": {"a": 4.492, "c": 12.418}, "sites": [["Ca", "2g", 0, 0.5, 0.2567], ["Ag", "1a", 0, 0, 0], ["Ag", "2g", 0, 0.5, 0.6411], ["In", "1b", 0.5, 0.5, 0], ["Sn", "1c", 0.5, 0.5, 0.5], ["Sn", "1d", 0, 0, 0.5], ["Sn", "2g", 0, 0.5, 0.855]], "relaxed_in": "r²SCAN", "starting_structure": "a guess, made by putting other elements into a known structure and scaling its cell"}, "ground_state": {"method": "r²SCAN", "program": "our DFT code", "energy_above_hull_meV_per_atom": 38, "magnetic_order": "none"}, "notes_on_the_results": {"notes": ["Within 1.5 eV of the Fermi level the density of states, per eV and atom and averaged over about 0.1 eV, is highest (0.64) at +1.35 eV. Within 1.5 eV of the Fermi level it is lowest (0.18) at +0.90 eV."]}, "run_times": {"this_property": ["Our DFT code, r²SCAN single point with density of states, 2 runs (10 atoms, 192 k-points, 1,350-point k-mesh for the density of states): 35 to 37 s each on 16 vCPUs (AMD EPYC).", "Of these, the runs added for the analysis of the shells (methods run: r²SCAN) used 9.3 vCPU-minutes.", "Of these, the runs added for the analysis of the Fermi level (methods run: r²SCAN) used 9.9 vCPU-minutes.", "A calculation may also rest on runs that weren't added for it."]}}